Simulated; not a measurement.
{"series": "Scattering at the faces of V3Si (A15), flat and bare", "what_changes": "the face", "about": "These values are gathered from the members' own records, and the series may have further members that aren't given here. A pair of members is compared in the methods that have both. The methods disagree on it if two put it in opposite orders, each by more than any stated margin, and it's otherwise too close to tell if one is within that margin. Signs are counted likewise. A percentage is null where the mean size is within the margin. Agreement between methods doesn't show that they're right.", "quantities": [{"quantity": "drift_lost", "methods_and_checks": ["Plane-wave PAW DFT in the DFT code gave the probabilities with which the face reflects each Bloch state at the Fermi level of a half-infinite crystal into each other one. Boltzmann's equation then gave what that costs a current along the face, with the crystal's own band velocities and one mean free path for all states. Nothing is fitted. Each face is flat, and was relaxed in r²SCAN in its smallest repeat. All methods share those structures. Faces and their endings were chosen by their geometry, and not by their energies. drift_lost is 0 for a face that keeps every electron's velocity along it, and 1 for a diffuse one, and it passes 1 where electrons are turned back. One minus it is the specularity that gives a thick film the same resistivity under Fuchs' boundary condition on this crystal's own Fermi surface. That isn't the one that the free-electron formula would fit, nor the share that keeps its wavevector. The added resistivity times the thickness is for one such face on a film that is much thicker than the mean free path, and doesn't depend on that path. Both are means over the current's directions in the face, unless one is named. A point defect's cross-section is the rise in drift_lost over the flat bare face's, times the area for each defect. The atoms are frozen. Left out are roughness on scales beyond the cell, any conduction by surface states or by a covering layer itself, collisions while an electron lingers at the face, and a thin film's own quantised bands. This method missed its lab check. The main method differed from 14 measured rises in resistivity of thin single-crystal films, of 6 elemental metals, by a factor of 1.8 on average (all too low), with a guessed roughness or cover and the other face diffuse. In the one magnet it was over fourfold too low. It differed from 12 measured effects of covering or roughening a face by a factor of 2.0 on average, and on differences between one metal's covers did hardly better than predicting none. Nearly all of those measurements are from one laboratory. No compound has a firm check. Earlier calculations of scattering at faces missed too. For adsorbates in eight small cells, a cutoff of 570 eV, a thicker slab and a denser self-consistent mesh each moved drift_lost by at most 1.5%, four times the summed k-points by at most 3% (but one bare face's by 7%), and a deeper and finer relaxation by at most 6%. Cells 1.5 times as wide moved it by at most 3% for four rough faces and by +13% for an oxidised one, and raised four lone adsorbates' cross-sections by 0 to 23%. A smearing of 0.2 eV can itself change a face's reflections. Quantum wave packets, in tight-binding models fitted to DFT, were run on wide unrelaxed films 4 to 10 nm thick, with a lifetime of 15 fs. Their rise over the bulk's resistivity was the following multiple of this model's for the same finite film: 1.07 to 1.4 for rough Cu(111) and Cu(100), 1.4 to 1.6 for rough Rh(111), 1.6 to 2.4 for rough Mo(100), 0.8 to 0.9 for flat Cu(111), 1.2 to 1.3 for flat Rh(111), and 1.6 to 1.9 for flat Mo(100). On flat Cu(100) they gave a rise of 2 to 4%, where this model gives under 0.5%."], "members": [{"member": "V3Si(100), ending in Si and V"}, {"member": "V3Si(110), ending in Si"}]}, {"quantity": "one face's added resistivity times the film's thickness, in µΩ cm nm", "methods_and_checks": ["Plane-wave PAW DFT in the DFT code gave the probabilities with which the face reflects each Bloch state at the Fermi level of a half-infinite crystal into each other one. Boltzmann's equation then gave what that costs a current along the face, with the crystal's own band velocities and one mean free path for all states. Nothing is fitted. Each face is flat, and was relaxed in r²SCAN in its smallest repeat. All methods share those structures. Faces and their endings were chosen by their geometry, and not by their energies. drift_lost is 0 for a face that keeps every electron's velocity along it, and 1 for a diffuse one, and it passes 1 where electrons are turned back. One minus it is the specularity that gives a thick film the same resistivity under Fuchs' boundary condition on this crystal's own Fermi surface. That isn't the one that the free-electron formula would fit, nor the share that keeps its wavevector. The added resistivity times the thickness is for one such face on a film that is much thicker than the mean free path, and doesn't depend on that path. Both are means over the current's directions in the face, unless one is named. A point defect's cross-section is the rise in drift_lost over the flat bare face's, times the area for each defect. The atoms are frozen. Left out are roughness on scales beyond the cell, any conduction by surface states or by a covering layer itself, collisions while an electron lingers at the face, and a thin film's own quantised bands. This method missed its lab check. The main method differed from 14 measured rises in resistivity of thin single-crystal films, of 6 elemental metals, by a factor of 1.8 on average (all too low), with a guessed roughness or cover and the other face diffuse. In the one magnet it was over fourfold too low. It differed from 12 measured effects of covering or roughening a face by a factor of 2.0 on average, and on differences between one metal's covers did hardly better than predicting none. Nearly all of those measurements are from one laboratory. No compound has a firm check. Earlier calculations of scattering at faces missed too. For adsorbates in eight small cells, a cutoff of 570 eV, a thicker slab and a denser self-consistent mesh each moved drift_lost by at most 1.5%, four times the summed k-points by at most 3% (but one bare face's by 7%), and a deeper and finer relaxation by at most 6%. Cells 1.5 times as wide moved it by at most 3% for four rough faces and by +13% for an oxidised one, and raised four lone adsorbates' cross-sections by 0 to 23%. A smearing of 0.2 eV can itself change a face's reflections. Quantum wave packets, in tight-binding models fitted to DFT, were run on wide unrelaxed films 4 to 10 nm thick, with a lifetime of 15 fs. Their rise over the bulk's resistivity was the following multiple of this model's for the same finite film: 1.07 to 1.4 for rough Cu(111) and Cu(100), 1.4 to 1.6 for rough Rh(111), 1.6 to 2.4 for rough Mo(100), 0.8 to 0.9 for flat Cu(111), 1.2 to 1.3 for flat Rh(111), and 1.6 to 1.9 for flat Mo(100). On flat Cu(100) they gave a rise of 2 to 4%, where this model gives under 0.5%."], "members": [{"member": "V3Si(100), ending in Si and V"}, {"member": "V3Si(110), ending in Si"}]}]}